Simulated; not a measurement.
{"formula": "Sr3Fe2O5", "space_group": "Immm", "property": "magnetic ordering temperature, exchange couplings and magnons", "method": {"name": "r²SCAN linear response, with a classical Monte Carlo", "program": "The DFT code and UppASD 6.0.2"}, "notes": ["The spins are turned slightly, with all the electrons free to relax, and the energy is mapped on E = −Σ J e·e over pairs of unit vectors, so a positive J favours parallel spins.", "The response leaves out the U with which the crystal was relaxed.", "The Curie–Weiss temperature is much rougher than an ordering temperature, and can have the wrong sign where couplings compete.", "A coupling's neighbours are the number of such pairs that an atom of its first site has, on average.", "With the same couplings, quantum spins S would have mean-field and Curie–Weiss temperatures (S + 1)/S times as large as these classical ones.", "An element's sites are numbered as they come in the structure.", "The remaining notes are on the crystal's structure and ground state.", "In our tests on oxides, the gap in r²SCAN with a U missed measured ones by 0.5 eV on average, and was about as often too wide as too narrow.", "r²SCAN+U can choose the wrong magnetic order, or give one to a crystal that really has none."], "caution": "Some of these results are doubtful; see the notes after them.", "structure": {"cell": {"a": 3.501, "b": 3.971, "c": 20.941}, "sites": [["Sr", "2a", 0, 0, 0], ["Sr", "4i", 0, 0, 0.1878], ["Fe", "4i", 0, 0, 0.4036], ["O", "2c", 0.5, 0.5, 0], ["O", "4i", 0, 0, 0.3073], ["O", "4j", 0.5, 0, 0.0956]], "relaxed_in": "r²SCAN+U (U = 2.5 eV on Fe)", "starting_structure": "a calculated one from the Materials Project"}, "values": {"neel_temperature_K": 239, "mean_field_temperature_K": 503, "curie_weiss_temperature_K": -420, "model_keeps_the_order": true, "magnon_bandwidth_meV": 69, "fastest_magnon_speed_km_per_s": 31, "mean_spins_with_what_they_induce_μB": {"Fe": 3.9}, "chief_couplings": [{"pair": "Fe–Fe", "distance_Å": 3.5, "neighbours": 2, "spins": "opposed", "J_meV": -9.4}, {"pair": "Fe–Fe", "distance_Å": 3.97, "neighbours": 2, "spins": "opposed", "J_meV": -36.2}, {"pair": "Fe–Fe", "distance_Å": 4.04, "neighbours": 1, "spins": "opposed", "J_meV": -28.8}, {"pair": "Fe–Fe", "distance_Å": 5.29, "neighbours": 4, "spins": "parallel", "J_meV": 1.5}, {"pair": "Fe–Fe", "distance_Å": 5.34, "neighbours": 2, "spins": "parallel", "J_meV": 1.4}, {"pair": "Fe–Fe", "distance_Å": 5.66, "neighbours": 2, "spins": "parallel", "J_meV": 1.2}, {"pair": "Fe–Fe", "distance_Å": 6.96, "neighbours": 4, "spins": "half opposed", "J_meV": 0.03}]}, "measured": ["The measured magnetic order is antiferromagnetic, in a G-type pattern, by neutron diffraction, on a powder (quoted by Hao et al., RSC Advances, 2016).", "A real order can be non-collinear, or repeat over a longer distance than any of the few arrangements that are calculated."], "ground_state": {"method": "r²SCAN+U", "program": "dft", "energy_above_hull_meV_per_atom": 15, "magnetic_order": "antiferromagnetic"}, "notes_on_the_results": {"notes": ["In this calculation it is an insulator. The moment on O2 (0.12 μB) counts as induced, and not as a spin. Induced moments are by Hirshfeld's partitioning.", "All of one atom's couplings add up to: Fe +130 meV. In such a sum each counts as positive where it favours this order. The model fades them out between 7 and 14 Å, and each sum is of the faded ones, though the chief couplings are given whole. In the model, parallel spins lie 119 meV per spin above this order, with the structure held.", "In the model this order is stable against every small turn, so no spiral, canting or other order lies lower.", "In one direction its order has next to no stiffness, since its layers or chains are hardly coupled or since couplings cancel, and a lone layer or chain of such spins never quite orders. So the Monte Carlo's figure is only an estimate: the temperature at which the order spreads across the finite sample that was simulated, or across one of its layers. Whether and where the real crystal orders would depend on its anisotropy and on quantum fluctuations, which are left out.", "The magnons are from linear spin-wave theory without anisotropy. The long waves' speed in the slowest direction couldn't be settled.", "The response is on a k-mesh of 80 points, with a smearing of 0.05 eV.", "For Cr, Mn, Fe and Ni, r²SCAN's couplings are usually too strong (judging by Alaei et al., arXiv:2504.15764). Classical spins order too low, which partly hides that in the temperature.", "The remaining notes are on the crystal's structure and ground state.", "The lowest calculated mixture of competing phases rests on the fitted energy of Fe, with which that metal's compounds are usually off by 0.1 eV for each of its atoms, and seldom by over 0.3. Alloys and other metal-rich compounds of Fe are left out in r²SCAN+U, and one of them might lower the mixture."]}, "run_times": {"this_property": ["r²SCAN single point (20 atoms, 60 k-points, spin-polarised, light settings): 28 s on 16 vCPUs (AMD EPYC).", "r²SCAN single point with exchange couplings (20 atoms, 80 k-points, spin-polarised): 3.5 min on 16 vCPUs (Intel Xeon).", "UppASD, classical Heisenberg Monte Carlo temperature scan with the model's ground state and spin waves (4 spins and 322 couplings per cell, supercells of some thousands of spins): 4.2 min on 2 vCPUs (AMD EPYC).", "Together these used 72 vCPU-minutes."]}}